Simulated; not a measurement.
{"material": "amorphous Zn₇₆Ga₂₄ oxide", "family": "amorphous oxide semiconductors", "design": {"base": "Zn", "second": "Ga", "second_percent": 24, "third": null, "third_percent": 0, "fourth": null, "fourth_percent": 0}, "nominal_atomic_percent": {"Ga": 11.32, "O": 52.83, "Zn": 35.85}, "method": "One cell of this glass, which learned potentials quenched from the melt and DFT then relaxed. One cell's values scatter about the glass's. Springs kept the hot anions from pairing. So fast a quench leaves more disorder than a real glass has, and the composition may really crystallise or unmix. VASP then calculated the cells in r²SCAN+rVV10 at one k-point, without spin. A cell counts as relaxed if no force is over 0.15 eV/Å. A learned potential proposes how the ions follow a strain or a field, and directions in which it slides are pinned. That can leave one cell's modulus a fifth too high. The moduli are Voigt's averages, an upper bound. Neighbours are counted within 1.32 times the cation's usual distance to its three nearest anions, and their means are over the cations. The mean bond length averages each kind of bond's median. The formation energy is from the elements' crystals and molecules, whose runs had their own cutoff and k-meshes, with no correction. The electrons' responses are plain r²SCAN's. ε∞ is from our DFT code, by perturbation theory on a 3×3×3 mesh, with the cells as VASP had relaxed them. The ions' part of κ is VASP's, with Born charges from a finite field at one k-point. The spectrum is VASP's, of independent electrons on a 3×3×3 mesh, with the empty bands raised by HSE06's shift. Tauc's line is fitted where α is 30,000 to 200,000 per cm, and no gap is given where it ends well below the cells' lowest transitions. The index is at 633 nm, from our DFT code's ε∞, with that spectrum's dispersion.", "check_against_measurements": {"summary": "Against measurements on dense films and bulk glasses of oxides and oxynitrides, this method's mean error, and its root-mean-square error in a change, were: density 1% low and 5% (45 cases); Young's modulus 18% low and 21% (29 cases); index 1% high and 3% (34 cases); dielectric constant κ 3% low and 37% (76 cases); Tauc gap 13% low and 23% (31 cases, and 1 with no value). Over amorphous materials of all sorts, they were 1% high and 2% for 50 bond lengths, and 1% high and 13% for 53 coordination numbers. No formation energy or thermal conductivity was compared. Those cases had ε∞ from VASP's finite field at one k-point, so the index and κ with our DFT code's ε∞ haven't been compared with measurements.", "properties": {"density": {"bar": "met", "least_change_taken_as_resolved": "12%"}, "Young's modulus": {"bar": "missed, with an error in a change of 21% (23% among films), against a bar of 11% and 64% for predicting no change", "least_change_taken_as_resolved": "26%"}, "refractive index": {"bar": "missed, with an error in a change of 4.1% among films, against a bar of 3.5% and 19% for predicting no change", "least_change_taken_as_resolved": "7%"}, "dielectric constant κ": {"bar": "missed, with an error in a change of 37% (45% among films), against a bar of 15% and 90% for predicting no change", "least_change_taken_as_resolved": "57%"}, "mean bond length": {"bar": "missed, with an error in a change of 2.7% among films, against a bar of 2% and 22% for predicting no change", "least_change_taken_as_resolved": "4%"}, "mean coordination number": {"bar": "missed, with an error in a change of 13% (15% among films), against a bar of 10% and 69% for predicting no change", "least_change_taken_as_resolved": "17%"}}}, "atoms_in_the_cell": {"Ga": 10, "O": 50, "Zn": 35}, "density_g_per_cm3": 5.166, "youngs_modulus_gpa": 86.31, "mean_coordination": 4.133, "mean_bond_length_angstrom": 1.953, "formation_energy_ev_per_atom": -1.658, "static_dielectric_constant": 10.643, "refractive_index": 1.999, "bulk_modulus_gpa": 87.322, "shear_modulus_gpa": 32.319, "electronic_dielectric_constant": 3.805, "hse06_gap_between_levels_at_gamma_ev": 2.843, "failures": [], "structure_from_the_learned_potential": {"cubic_cell_side_angstrom": 10.73, "positions_angstrom": {"Ga": [[3.939, 2.557, 10.523], [8.792, 8.69, 1.672], [0.138, 5.846, 3.656], [4.218, 6.725, 0.454], [9.751, 0.598, 8.795], [5.68, 8.417, 2.525], [6.916, 1.307, 5.558], [7.572, 5.879, 6.941], [2.736, 4.091, 8.524], [2.125, 9.462, 7.243]], "O": [[3.65, 0.766, 10.316], [0.202, 6.693, 8.547], [10.666, 0.063, 4.095], [1.082, 7.467, 3.252], [0.985, 3.736, 7.981], [10.545, 4.416, 10.703], [2.842, 9.719, 4.467], [9.048, 8.281, 3.466], [8.251, 2.34, 4.798], [8.501, 1.701, 9.551], [5.858, 6.231, 7.613], [7.837, 3.024, 1.568], [7.655, 10.356, 5.517], [9.364, 5.042, 3.061], [10.101, 8.073, 0.573], [0.386, 5.711, 5.467], [7.284, 5.515, 5.147], [3.014, 1.672, 3.299], [4.395, 7.066, 2.25], [2.42, 3.614, 10.422], [8.888, 10.58, 1.881], [9.852, 1.565, 7.165], [6.65, 1.904, 7.355], [5.157, 1.752, 5.15], [3.318, 4.008, 6.631], [0.681, 1.055, 9.497], [8.546, 7.441, 6.557], [5.852, 4.186, 3.292], [1.614, 4.876, 2.779], [2.294, 6.774, 0.434], [0.702, 8.793, 6.312], [2.415, 0.562, 6.971], [9.278, 9.623, 8.571], [1.076, 2.536, 5.082], [6.005, 7.956, 4.278], [1.662, 9.059, 9.04], [1.574, 10.058, 1.431], [6.509, 9.443, 8.336], [4.9, 10.042, 2.41], [4.513, 3.246, 8.843], [4.754, 8.064, 10.09], [6.629, 0.174, 10.667], [7.051, 8.203, 1.278], [3.815, 6.444, 4.903], [8.494, 4.688, 7.979], [3.642, 8.383, 6.959], [5.239, 5.205, 0.187], [3.307, 5.861, 8.617], [4.979, 2.436, 1.287], [0.235, 2.324, 1.783]], "Zn": [[8.004, 1.291, 0.779], [4.202, 8.475, 5.066], [5.512, 5.829, 4.212], [9.532, 3.854, 1.536], [0.055, 0.427, 2.142], [7.903, 7.339, 4.607], [10.552, 7.137, 6.662], [8.812, 10.174, 4.012], [2.045, 10.51, 10.26], [6.465, 8.99, 10.316], [4.739, 2.575, 3.369], [10.058, 1.663, 5.163], [1.491, 2.898, 3.17], [1.473, 5.052, 0.798], [10.336, 8.33, 9.414], [8.38, 2.8, 7.828], [5.089, 8.154, 8.168], [2.81, 6.447, 3.27], [7.836, 3.994, 3.886], [0.93, 9.1, 4.442], [2.708, 0.976, 5.111], [4.748, 2.648, 6.858], [6.215, 4.014, 1.346], [6.694, 0.66, 8.823], [3.031, 10.48, 2.67], [10.234, 4.923, 8.854], [5.344, 5.096, 9.049], [1.074, 1.806, 7.528], [1.397, 4.198, 5.993], [2.033, 7.158, 9.199], [1.122, 8.142, 1.397], [0.648, 2.598, 10.608], [3.833, 6.019, 6.727], [5.043, 0.439, 0.927], [8.013, 9.262, 7.107]]}}, "structure_relaxed_by_dft": {"cubic_cell_side_angstrom": 10.676, "positions_angstrom": {"Ga": [[3.93, 2.523, 10.464], [8.774, 8.597, 1.658], [0.098, 5.873, 3.617], [4.204, 6.676, 0.446], [9.691, 0.606, 8.769], [5.674, 8.346, 2.513], [6.841, 1.269, 5.524], [7.538, 5.854, 6.906], [2.714, 4.072, 8.484], [2.128, 9.457, 7.202]], "O": [[3.687, 0.725, 10.227], [0.225, 6.661, 8.486], [10.592, 0.073, 4.062], [1.095, 7.461, 3.23], [0.959, 3.734, 7.931], [10.481, 4.41, 10.646], [2.844, 9.686, 4.467], [9.055, 8.204, 3.457], [8.177, 2.289, 4.745], [8.465, 1.741, 9.544], [5.82, 6.216, 7.557], [7.791, 3.009, 1.645], [7.575, 10.263, 5.466], [9.265, 5.073, 3.016], [10.075, 7.985, 0.55], [0.364, 5.711, 5.427], [7.26, 5.441, 5.122], [2.976, 1.666, 3.255], [4.38, 7.003, 2.249], [2.405, 3.581, 10.377], [8.84, 10.491, 1.87], [9.766, 1.551, 7.125], [6.597, 1.888, 7.315], [5.059, 1.7, 5.125], [3.298, 3.993, 6.588], [0.693, 1.049, 9.427], [8.518, 7.407, 6.524], [5.78, 4.169, 3.281], [1.581, 4.853, 2.776], [2.287, 6.731, 0.425], [0.663, 8.832, 6.291], [2.47, 0.609, 6.96], [9.17, 9.579, 8.58], [1.055, 2.524, 5.093], [6.006, 7.89, 4.275], [1.64, 9.023, 8.99], [1.574, 10.015, 1.415], [6.457, 9.399, 8.286], [4.897, 9.983, 2.439], [4.504, 3.219, 8.791], [4.73, 8.053, 10.065], [6.624, 0.159, 10.63], [7.036, 8.096, 1.262], [3.785, 6.418, 4.887], [8.407, 4.673, 7.998], [3.612, 8.336, 6.921], [5.247, 5.171, 0.168], [3.312, 5.833, 8.593], [4.971, 2.407, 1.285], [0.214, 2.32, 1.76]], "Zn": [[7.966, 1.292, 0.81], [4.206, 8.44, 5.037], [5.487, 5.8, 4.216], [9.475, 3.855, 1.519], [0.052, 0.428, 2.119], [7.896, 7.255, 4.574], [10.521, 7.141, 6.619], [8.744, 10.109, 3.973], [2.054, 10.468, 10.2], [6.486, 8.926, 10.252], [4.681, 2.577, 3.334], [9.985, 1.645, 5.132], [1.45, 2.878, 3.175], [1.466, 5.014, 0.799], [10.298, 8.298, 9.344], [8.313, 2.796, 7.809], [5.038, 8.118, 8.145], [2.792, 6.398, 3.262], [7.781, 3.938, 3.821], [0.924, 9.081, 4.411], [2.822, 0.98, 5.095], [4.704, 2.617, 6.846], [6.186, 4.002, 1.344], [6.631, 0.656, 8.793], [3.018, 10.417, 2.656], [10.173, 4.912, 8.805], [5.362, 5.046, 8.98], [1.057, 1.818, 7.412], [1.392, 4.214, 5.947], [2.045, 7.139, 9.14], [1.148, 8.103, 1.368], [0.619, 2.59, 10.527], [3.82, 6.006, 6.704], [5.035, 0.409, 0.939], [7.968, 9.212, 7.067]]}}, "run_times": ["melt and quench on the learned potential PET-MAD-S 1.6, 6 runs (95 to 104 atoms): 2,023 to 4,549 s each on 16 vCPUs (AMD EPYC, Intel Xeon).", "r²SCAN response to a field in our DFT code, 4 runs (95 to 104 atoms): 25 to 31 s each on one H100."]}